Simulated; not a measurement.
{"formula": "MoNi3Pt", "space_group": "P-1", "property": "plasma frequency and Fermi velocity", "method": {"name": "r²SCAN", "program": "The DFT code and BoltzTraP2 26.3.1", "known_error": "In our tests on 28 metals, its plasma frequencies missed the measured ones by 13% in the median and were mostly too high, most of all in the magnets Fe and FeSn, at 1.7 and 2.6 times the measured."}, "notes": ["BoltzTraP2 interpolated the bands from 13226 irreducible k-points. The sums over the Fermi surface are at 300 K, without spin–orbit coupling. The plasma frequency is Drude's, unscreened. All electrons are taken to have one mean free path λ, which isn't calculated. Correlations that make electrons heavier are left out.", "These are the figures of the magnetic order that is given, and can change much with that order."], "caution": "The crystal's structure or ground state is in some doubt; see the notes after the results.", "structure": {"cell": {"a": 4.562, "b": 5.171, "c": 5.801, "alpha": 77.59, "beta": 75.08, "gamma": 72.73}, "sites": [["Mo", "2i", 0.0134, 0.2383, 0.4912], ["Ni", "2i", 0.191, 0.0569, 0.0923], ["Ni", "2i", 0.2001, 0.5489, 0.0939], ["Ni", "2i", 0.4049, 0.8439, 0.712], ["Pt", "2i", 0.4098, 0.337, 0.7078]], "relaxed_in": "r²SCAN", "starting_structure": "a calculated one from the Alexandria database"}, "values": {"plasma_frequency_eV": 3.76, "rms_fermi_velocity_1e5_m_per_s": 2.53, "resistivity_times_mean_free_path_1e-16_ohm_m2": 10.1, "lowest_plasma_frequency_eV": 2.97, "highest_plasma_frequency_eV": 4.34, "resistivity_times_mean_free_path_along_best_axis_1e-16_ohm_m2": 7.77, "resistivity_times_mean_free_path_along_worst_axis_1e-16_ohm_m2": 14.3, "spin_polarisation_of_current_percent": 16}, "ground_state": {"method": "r²SCAN", "program": "dft", "energy_above_hull_meV_per_atom": 104, "magnetic_order": "ferromagnetic", "kind_of_order_is_decided_in_this_method": false}, "notes_on_the_results": {"notes": ["The plasma frequency is 4.34 eV at 11° from b, 3.84 at 23° from [1−11] and 2.97 at 11° from the normal to the bc plane, with a root mean square of 3.76.", "The resistivity times λ is 7.77 × 10⁻¹⁶ Ω m² at 8° from b, 10.2 at 18° from [1−11] and 14.3 at 18° from the normal to the bc plane, with a harmonic mean of 10.1.", "The mean plasma frequency is 2.87 eV for the majority spin and 2.43 eV for the minority spin, which add in squares. In these sums the two spins have 0.33 and 0.73 states per eV and atom, with root-mean-square velocities of 3.47 and 1.97 × 10⁵ m/s. With one relaxation time, the current's spin polarisation is 16%, in favour of the majority spin.", "The remaining notes are on the crystal's structure and ground state.", "The magnetic order is undecided, since the lowest states are too close to rank with confidence. DFT often gives a metal weak moments that the real one lacks, so this one's may not be real."]}, "run_times": {"this_property": ["r²SCAN single point with band energies, 55 runs (10 atoms, 704 k-points, spin-polarised): from 56 s to 2.2 min (both of those: bands at 452 k-points) on 16 vCPUs (Intel Xeon), summing to 81 min.", "BoltzTraP2, band interpolation and Boltzmann transport, 3 runs (10 atoms): from 7 s (18 bands, 309 irreducible k-points) to 27 s (19 bands, 2,262 irreducible k-points) on 4 vCPUs (AMD EPYC), summing to 43 s.", "BoltzTraP2, band interpolation and Boltzmann transport, 2 runs (10 atoms, 19 bands): 84 s (6,272 irreducible k-points) and 8.9 min (13,226 irreducible k-points) on 32 vCPUs.", "Together these used 27 vCPU-hours."]}}